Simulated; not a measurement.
{"formula": "VIr5", "space_group": "Cmmm", "property": "band gap", "method": {"name": "HSE06, without phonons or spin–orbit coupling", "program": "dft", "known_error": "In our tests HSE06 closed several narrow gaps, of up to 0.3 eV, and an optical one of 0.75 eV. A zero can also be false where the real crystal has a lower symmetry."}, "structure": {"cell": {"a": 3.823, "b": 11.431, "c": 3.832}, "sites": [["V", "2a", 0, 0, 0], ["Ir", "2c", 0.5, 0, 0.5], ["Ir", "4i", 0, 0.3389, 0], ["Ir", "4j", 0, 0.1646, 0.5]], "relaxed_in": "r²SCAN", "starting_structure": "a calculated one from the Alexandria database"}, "values": {"band_gap_eV": 0.0, "band_gap_with_spin_orbit_eV": null}, "ground_state": {"method": "r²SCAN", "program": "dft", "energy_above_hull_meV_per_atom": 15, "band_gap_eV": 0.0, "band_gap_with_spin_orbit_eV": 0.0, "magnetic_order": "none"}, "notes_on_the_results": {"notes": ["HSE06 with spin–orbit coupling wasn't run, since so plain a metal would have no gap with it either."]}, "run_times": {"this_property": ["HSE06 single point with band energies (6 atoms, 300 k-points, bands at 8 k-points): 2.1 min on 16 vCPUs (Intel Xeon)."]}}